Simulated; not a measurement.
{"formula": "Y5Si2Bi2", "space_group": "Cmce", "property": "Bader charges", "method": {"name": "r²SCAN+rVV10, with Bader's analysis of the density", "program": "our DFT code", "known_error": "In our tests on over 100 crystals, our DFT code's and VASP's mean charges of an element differed by 0.01 e in the median, and by about 0.3 e at most, in perchlorates, where our DFT code's match a calculation with all the electrons."}, "notes": ["Sites are numbered by element in the order of the structure's list, and are given only where an element's atoms differ by 0.05 e or more.", "A Bader charge is not an oxidation state: in a salt it's usually smaller, and in an alloy it also counts how the atoms share the space.", "Our own script averages the atoms' charges, and gives any maximum of the density on a bond between two like atoms of a non-metal or metalloid to those atoms.", "Electrons between the atoms, as in an electride, count as an atom's unless the density has a maximum there.", "The values leave out spin–orbit coupling."], "values": {"mean_charges_e": {"Y": 1.56, "Si": -2.14, "Bi": -1.77}, "charges_of_unlike_sites_e": {"Y1": 1.48, "Y2": 1.58}, "mean_basin_volumes_Å3": {"Y": 17.4, "Si": 32.5, "Bi": 43.9}}, "structure": {"cell": {"a": 15.259, "b": 7.919, "c": 7.933}, "sites": [["Y", "4a", 0, 0, 0], ["Y", "16g", 0.1231, 0.1633, 0.3367], ["Si", "8f", 0, 0.1371, 0.6357], ["Bi", "8d", 0.2062, 0, 0]], "relaxed_in": "r²SCAN+rVV10", "starting_structure": "a calculated one from the Alexandria database"}, "ground_state": {"method": "r²SCAN+rVV10", "program": "our DFT code", "energy_above_hull_meV_per_atom": 0, "magnetic_order": "none"}, "run_times": {"this_property": ["Our DFT code, r²SCAN+rVV10 single point with Bader charges (18 atoms, 200 k-points): 23 s on 16 vCPUs (AMD EPYC)."]}}